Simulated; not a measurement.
{"formula": "Mg2CoGa", "space_group": "P6_3/mmc", "property": "magnetic ordering temperature, exchange couplings and magnons", "method": {"name": "r²SCAN linear response, with a classical Monte Carlo", "program": "The DFT code and UppASD 6.0.2"}, "notes": ["The spins are turned slightly, with all the electrons free to relax, and the energy is mapped on E = −Σ J e·e over pairs of unit vectors, so a positive J favours parallel spins.", "The model leaves out anisotropy, which can hold a collinear order against a small gain.", "The Curie–Weiss temperature is much rougher than an ordering temperature, and can have the wrong sign where couplings compete.", "A coupling's neighbours are the number of such pairs that an atom of its first site has, on average.", "The remaining notes are on the crystal's structure and ground state.", "r²SCAN puts the magnetic metals Cr, Fe and Co too low in energy beside many of their compounds, so one that has been made can seem unstable, most of all where that element is among its competing phases.", "r²SCAN can give a metal moments that are too large, or that the real one lacks, and can choose the wrong order."], "caution": "Some of these results are doubtful; see the notes after them.", "values": {"neel_temperature_K": null, "mean_field_temperature_K": null, "curie_weiss_temperature_K": -191, "model_keeps_the_order": false, "magnon_bandwidth_meV": null, "mean_spins_with_what_they_induce_μB": {"Co": 0.99}, "chief_couplings": [{"pair": "Co–Co", "distance_Å": 4.21, "neighbours": 4, "spins": "opposed", "J_meV": -16.0}, {"pair": "Co–Co", "distance_Å": 4.21, "neighbours": 2, "spins": "parallel", "J_meV": -8.3}, {"pair": "Co–Co", "distance_Å": 4.98, "neighbours": 6, "spins": "half opposed", "J_meV": {"from": -2.3, "to": -1.5}}, {"pair": "Co–Co", "distance_Å": 6.52, "neighbours": 2, "spins": "parallel", "J_meV": 1.2}, {"pair": "Co–Co", "distance_Å": 6.52, "neighbours": 4, "spins": "75% opposed", "J_meV": 0.7}, {"pair": "Co–Co", "distance_Å": 7.29, "neighbours": 2, "spins": "parallel", "J_meV": 6.4}, {"pair": "Co–Co", "distance_Å": 7.29, "neighbours": 4, "spins": "opposed", "J_meV": 3.9}, {"pair": "Co–Co", "distance_Å": 9.67, "neighbours": 12, "spins": "33% opposed", "J_meV": 0.9}, {"pair": "Co–Co", "distance_Å": 11.13, "neighbours": 4, "spins": "opposed", "J_meV": -1.1}, {"pair": "Co–Co", "distance_Å": 11.13, "neighbours": 8, "spins": "half opposed", "J_meV": -0.5}, {"pair": "Co–Co", "distance_Å": 12.62, "neighbours": 2, "spins": "parallel", "J_meV": 2.1}, {"pair": "Co–Co", "distance_Å": 12.62, "neighbours": 4, "spins": "opposed", "J_meV": 0.0}]}, "structure": {"cell": {"a": 4.207, "c": 8.705}, "sites": [["Mg", "4f", "1/3", "2/3", 0.5853], ["Co", "2c", "1/3", "2/3", 0.25], ["Ga", "2b", 0, 0, 0.25]], "relaxed_in": "r²SCAN", "starting_structure": "a calculated one from the Alexandria database"}, "ground_state": {"method": "r²SCAN", "program": "dft", "energy_above_hull_meV_per_atom": 119, "magnetic_order": "antiferromagnetic"}, "notes_on_the_results": {"notes": ["In this calculation it is a metal.", "All of one atom's couplings add up to: Co +66.0 meV. In such a sum each counts as positive where it favours this order. The model fades them out between 12 and 24 Å, and each sum is of the faded ones, though the chief couplings are given whole. Pairs that the crystal's symmetry relates have different couplings in this order, which no Heisenberg model on a rigid lattice would give. One cause may be that the order strains the cell, so that the pairs' lengths differ from those listed by up to 0.10 Å. The couplings are therefore averaged, and then add up to: Co +28.9 meV. In the model, parallel spins lie 39 meV per spin above this order, with the structure held.", "Cooled in UppASD, the model ends in a spiral or canted state, 33 meV per spin below this order. That gain is 69.5% of the cooled state's energy. In that state the Co–Co pairs at 4.21 Å that are parallel in this order have a mean cosine of −0.50, and the Co–Co pairs at 7.29 Å that are opposed in this order have a mean cosine of +1.00. That is for the averaged couplings. With those that were calculated, a small turn lowers this order's energy markedly, so a canted state or another order may lie lower.", "In a classical Monte Carlo (UppASD) the cooled state orders at 272 K, against 367 K in mean field. Since that state isn't the collinear order that was calculated, neither of its temperatures is given as a value. Couplings from small turns may not hold so far from the calculated order, so they suggest only that turning some spins would lower it. Moments this small change their size as they turn, which the model leaves out, so the temperatures may be wrong by a factor of two or more.", "The response is on a k-mesh of 405 points, with a smearing of 0.1 eV.", "A metal's distant couplings converge slowly. In our test on 142 metals of up to 16 atoms, by the force theorem, a k-mesh 1.5 times as fine, with the couplings faded out by 36 Å, changed the mean-field temperature by a median 1%. It changed those stiffnesses and magnon speeds that we would give as values by a median 3%, and one in ten by over 14%, and it reversed the order's stability against small turns in 9 of the metals.", "The remaining notes are on the crystal's structure and ground state.", "In its magnetic order, a distortion strains the crystal by up to 1.0% and shifts atoms by up to 0.01 Å, which is averaged out in the structure that is given."]}, "run_times": {"this_property": ["r²SCAN single point (16 atoms, 60 k-points, spin-polarised, light settings): 16 s on 4 vCPUs (AMD EPYC).", "r²SCAN single point with exchange couplings (16 atoms, 405 k-points, spin-polarised): 20 min on 16 vCPUs (Intel Xeon).", "UppASD, classical Heisenberg Monte Carlo temperature scan with the model's ground state (4 spins and 1,756 couplings per cell, supercells of some thousands of spins): 9.4 min on 2 vCPUs (AMD EPYC).", "Together these used 5.6 vCPU-hours."]}}